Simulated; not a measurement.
{"formula": "Bi2ZnFeO6", "space_group": "P4mm", "property": "plasma frequency and Fermi velocity", "method": {"name": "r²SCAN+U (U = 2.5 eV on Fe)", "program": "The DFT code and BoltzTraP2 26.3.1", "known_error": "In our tests on 28 metals, its plasma frequencies missed the measured ones by 13% in the median and were mostly too high, most of all in the magnets Fe and FeSn, at 1.7 and 2.6 times the measured."}, "notes": ["BoltzTraP2 interpolated the bands from 1330 irreducible k-points. The sums over the Fermi surface are at 300 K, without spin–orbit coupling. The plasma frequency is Drude's, unscreened. All electrons are taken to have one mean free path λ, which isn't calculated. Correlations that make electrons heavier are left out.", "These figures depend on the U, and this method can leave a real Mott insulator metallic.", "These are the figures of the magnetic order that is given, and can change much with that order.", "The remaining notes are on the crystal's structure and ground state.", "r²SCAN+U can choose the wrong magnetic order, or give one to a crystal that really has none."], "caution": "Some of these results are doubtful; see the notes after them.", "structure": {"cell": {"a": 5.205, "c": 4.771}, "sites": [["Bi", "2c", 0.5, 0, 0], ["Zn", "1a", 0, 0, 0.4616], ["Fe", "1b", 0.5, 0.5, 0.4149], ["O", "1a", 0, 0, 0.858], ["O", "1b", 0.5, 0.5, 0.8047], ["O", "4d", 0.2561, 0.2561, 0.2935]], "relaxed_in": "r²SCAN+U (U = 2.5 eV on Fe)", "starting_structure": "a calculated one from the Alexandria database"}, "values": {"plasma_frequency_eV": 0.45, "rms_fermi_velocity_1e5_m_per_s": 1.27, "resistivity_times_mean_free_path_1e-16_ohm_m2": 339, "lowest_plasma_frequency_eV": 0.04, "highest_plasma_frequency_eV": 0.55, "resistivity_times_mean_free_path_along_best_axis_1e-16_ohm_m2": 227, "resistivity_times_mean_free_path_along_worst_axis_1e-16_ohm_m2": null}, "ground_state": {"method": "r²SCAN+U", "program": "dft", "energy_above_hull_meV_per_atom": 101, "magnetic_order": "antiferromagnetic"}, "notes_on_the_results": {"notes": ["The plasma frequency is 0.55 eV in the ab plane and 0.04 along c, with a root mean square of 0.45. On their own k-mesh, these sums have 0.063 states per eV and atom at the Fermi level.", "The resistivity times λ is 227 × 10⁻¹⁶ Ω m² in the ab plane and 23000 along c, with a harmonic mean of 339. A product of over 999 isn't given as a value, since it is only rough, and the k-mesh's noise can make it far too low.", "A plasma frequency under 0.2 eV may be mostly the k-mesh's noise.", "In this method it has few carriers, whose number rests on a slight overlap of the bands, so these figures are only rough.", "The remaining notes are on the crystal's structure and ground state.", "The Fe ions lie on a symmetry axis and, by a rough count from the net moment, may have their d level partly filled, and no run started from a Jahn–Teller distortion that alternates from ion to ion. So r²SCAN+U could have missed a gap that needs such a distortion, or an order of the orbitals or charges.", "The crystal comes out as a metal with its U, which suits insulators: a U favours moments, and an order of charges or orbitals that would open a gap can be missed."]}, "run_times": {"this_property": ["r²SCAN+U single point with band energies, 11 runs (20 atoms, 384 k-points, spin-polarised): from 34 s (bands at 40 k-points) to 1.9 min (bands at 443 k-points) on 16 vCPUs, summing to 15 min.", "BoltzTraP2, band interpolation and Boltzmann transport, 5 runs (20 atoms, 10 bands): from 3 s (40 irreducible k-points) to 14 s (1,330 irreducible k-points) on 4 vCPUs, summing to 28 s.", "Together these used 4.1 vCPU-hours."]}}